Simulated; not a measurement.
{"formula": "ZnMn3Fe8O16", "space_group": "R3m", "property": "band gap and magnetic moments under pressure", "method": {"name": "r²SCAN+U (U = 1.7 eV on Mn and 2.5 eV on Fe), from cells of slightly less and more volume with the shape and atoms relaxed, at 0 K", "program": "dft", "known_error": "In our tests of r²SCAN on nine mostly stiff crystals without moments, the gap's dE/d ln V was on average 1.0 eV from the measured one and its dE/dP 7 meV per GPa, though a soft crystal's error per GPa can be many times that, and those tests say nothing of a magnet's slopes."}, "notes": ["The remaining notes are on the crystal's structure and ground state.", "In our tests on oxides, the gap in r²SCAN with a U missed measured ones by 0.5 eV on average, and was about as often too wide as too narrow.", "r²SCAN+U can choose the wrong magnetic order, or give one to a crystal that really has none."], "structure": {"cell": {"a": 6.019, "c": 29.488}, "sites": [["Zn", "3a", 0, 0, 0.0003], ["Mn", "3a", 0, 0, 0.1251], ["Mn", "3a", 0, 0, 0.5001], ["Mn", "3a", 0, 0, 0.6254], ["Fe", "3a", 0, 0, 0.3125], ["Fe", "3a", 0, 0, 0.8128], ["Fe", "9b", 0.1671, 0.8329, 0.3957], ["Fe", "9b", 0.1666, 0.8334, 0.8964], ["O", "3a", 0, 0, 0.1934], ["O", "3a", 0, 0, 0.4317], ["O", "3a", 0, 0, 0.6933], ["O", "3a", 0, 0, 0.9332], ["O", "9b", 0.1518, 0.8482, 0.2692], ["O", "9b", 0.1515, 0.8485, 0.7692], ["O", "9b", 0.1797, 0.8203, 0.0225], ["O", "9b", 0.1816, 0.8184, 0.5231]], "relaxed_in": "r²SCAN+U (U = 1.7 eV on Mn and 2.5 eV on Fe)", "starting_structure": "a calculated one from the Materials Project"}, "values": {"gap_slope_with_pressure_meV_per_GPa": -20.2, "gap_slope_with_log_volume_eV": 3.55, "least_direct_gap_slope_with_log_volume_eV": null, "log_moment_slope_with_log_volume": 0.14, "hydrostatic_bulk_modulus_GPa": 175}, "ground_state": {"method": "r²SCAN+U", "program": "dft", "energy_above_hull_meV_per_atom": 0, "band_gap_eV": 1.13, "magnetic_order": "ferrimagnetic"}, "notes_on_the_results": {"notes": ["With 2% less and more volume (steps of 0.02 in ln V), and the shape and atoms relaxed, in the same magnetic order, the pressure changes by +3.65 and −3.36 GPa, which is a bulk modulus of 175 GPa. Each 1% of volume changes a by 0.34% and c by 0.33%.", "The r²SCAN+U gap changes by −72 meV when squeezed and by +69 meV when stretched, so dE/d ln V is 3.55 eV and dE/dP is −20.2 meV per GPa.", "The least direct gap is given no slope, since the cell folds the bands of a smaller one.", "The integral of the spin density's size, which is 1.88 μB per atom, changes by −0.30% when squeezed and by +0.28% when stretched, so d ln m/d ln V is 0.14. The net moment doesn't change."]}, "run_times": {"this_property": ["r²SCAN+U relaxation in a fixed cell, 5 runs (28 atoms, 108 k-points, spin-polarised): from 26 s (2 steps) to 57 s (3 steps) on 16 vCPUs, summing to 3.1 min.", "r²SCAN+U single point with band energies, 3 runs (28 atoms, 108 k-points, bands at 20 k-points, spin-polarised): 27 to 52 s each on 16 vCPUs (Intel Xeon), summing to 1.8 min.", "Together these used 79 vCPU-minutes."]}}